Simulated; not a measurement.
{"formula": "Na8Ti5O14", "space_group": "P-1", "property": "refractive index and optical absorption", "method": {"name": "r²SCAN by independent particles, moved to HSE06's gap, without excitons, local fields, phonons or spin–orbit coupling", "program": "dft", "known_error": "In our tests on 54 crystals with direct gaps over 1.2 eV, it missed the refractive index measured below the gap by 3% on average, while Abbe numbers were about a quarter too high, and absorption near the edge was often only half the measured."}, "notes": ["The onsets share the error of HSE06's gap. In our tests on 35 oxides of early transition metals to which it gave over 4 eV, HSE06's gap was always wider than the measured one, mostly an edge of absorption, by 1.0 eV on average.", "Coordinates of k are in the reciprocal axes of the conventional cell.", "The remaining notes are on the crystal's structure and ground state.", "In a wide-gap oxide of Ti, V, Nb, Ta, Mo or W, the gap in r²SCAN is typically 0 to 15% below the measured edge of absorption, by our tests."], "values": {"refractive_index_at_long_wavelengths": 1.91, "electronic_permittivity": 3.64, "refractive_index_at_589_nm": 1.95, "refractive_index_at_589_nm_by_polarisation": {"at 14° from b": 1.94, "at 28° from c": 1.95, "perpendicular to the bc plane": 1.96}, "birefringence_at_long_wavelengths": 0.014, "birefringence_at_589_nm": 0.015, "abbe_number": 29, "onset_of_direct_absorption_at_1_per_μm_eV": 5.35, "onset_above_band_gap_eV": 0.02, "onset_of_direct_absorption_at_10_per_μm_eV": 5.38, "direct_absorption_at_589_nm_per_μm": 0, "efficiency_of_an_ideal_solar_cell_0.5_μm_thick_by_direct_absorption_percent": 0.0}, "structure": {"cell": {"a": 8.335, "b": 8.52, "c": 10.51, "alpha": 104.15, "beta": 102.15, "gamma": 112.53}, "sites": [["Na", "1a", 0, 0, 0], ["Na", "1h", 0.5, 0.5, 0.5], ["Na", "2i", 0.0524, 0.8229, 0.4857], ["Na", "2i", 0.0653, 0.6283, 0.9351], ["Na", "2i", 0.125, 0.4872, 0.3903], ["Na", "2i", 0.1913, 0.1228, 0.3307], ["Na", "2i", 0.209, 0.918, 0.795], ["Na", "2i", 0.3163, 0.8335, 0.3231], ["Na", "2i", 0.3873, 0.0221, 0.1159], ["Ti", "2i", 0.1216, 0.2744, 0.8452], ["Ti", "2i", 0.2838, 0.5741, 0.7092], ["Ti", "2i", 0.3117, 0.387, 0.1742], ["Ti", "2i", 0.3534, 0.2226, 0.6497], ["Ti", "2i", 0.4651, 0.6776, 0.0309], ["O", "2i", 0.0616, 0.41, 0.7424], ["O", "2i", 0.0936, 0.2585, 0.1888], ["O", "2i", 0.0967, 0.8539, 0.1423], ["O", "2i", 0.1235, 0.1021, 0.6901], ["O", "2i", 0.1783, 0.6724, 0.6155], ["O", "2i", 0.228, 0.4906, 0.0304], ["O", "2i", 0.2527, 0.3606, 0.5631], ["O", "2i", 0.286, 0.206, 0.9841], ["O", "2i", 0.3191, 0.0491, 0.5039], ["O", "2i", 0.3529, 0.7595, 0.9085], ["O", "2i", 0.3938, 0.6022, 0.3256], ["O", "2i", 0.4179, 0.4524, 0.8555], ["O", "2i", 0.4566, 0.3, 0.273], ["O", "2i", 0.4805, 0.1521, 0.8022]], "relaxed_in": "r²SCAN", "starting_structure": "a calculated one from the Materials Project"}, "ground_state": {"method": "r²SCAN", "program": "dft", "energy_above_hull_meV_per_atom": 0, "magnetic_order": "none"}, "notes_on_the_results": {"notes": ["Every transition is moved up by 1.25 eV, which makes the least direct gap 5.35 eV, as in HSE06. The band gap in HSE06 is 5.33 eV, and without phonons nothing is absorbed between the two.", "The transition across r²SCAN's least direct gap, at a point near k = (−0.27, 0.6, 0.08), is weak: its Kane energy 2|p|²/m is 0.04 eV, as a mean over polarisations. That is summed over the 2 transitions within about 0.03 eV of the lowest. The first transition at that point whose mean Kane energy is 1 eV or more lies 1.07 eV higher. But absorption is strong just above that gap, so the transition across the least direct gap doesn't describe the edge.", "Some polarisation reaches 1 per μm at 5.35 eV, and at 5.44 eV all of them do, a spread of 0.09 eV. The first polarisation lies at 47° from c and the last at 41° from b, 87° apart.", "Up to 12 eV, the mean ε₂, smoothed by 0.1 eV, has peaks of 6.9 at 6.9 eV and 6.3 at 8.8 eV."]}, "run_times": {"this_property": ["HSE06 single point with band energies (54 atoms, 12 k-points, bands at 10 k-points): 36 s on 32 vCPUs (AMD EPYC).", "r²SCAN single point with independent-particle optics (54 atoms, 36 k-points, 409 bands, k·p interpolation between the k-points): 74 s on 16 vCPUs (AMD EPYC).", "r²SCAN single point with independent-particle optics (54 atoms, 36 k-points, 1 k-point for the optics, 136 empty bands): 49 s on 16 vCPUs (AMD EPYC).", "Together these used 52 vCPU-minutes."]}}